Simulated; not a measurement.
{"formula": "Sr4AlNbO8", "space_group": "P2_1/c", "property": "point defect", "of": {"defect": "Nb on Al's site"}, "method": {"name": "r²SCAN supercell at one k-point, searched from several starting structures in PBEsol, relaxed in VASP, given its energies by single points in our DFT code, corrected for its size, and set against HSE06's band edges", "program": "VASP 6.6.1 for the supercells' structures, with our DFT code for their energies, our DFT code for the band edges and the permittivity, and pydefect 0.10.1 for the correction", "known_error": "This sort of defect wasn't checked systematically, but donors' levels deeper than 0.1 eV were 0.4 eV from measured ones on average, and anion vacancies' 0.6 eV; formation energies were 0.5 eV off for Schottky and Frenkel pairs, nearly all in halides, and a like calculation of neutral oxygen vacancies was 0.8 eV off. All those tests but the oxygen vacancies' had VASP's energies for the supercells, and not our DFT code's. The cells weren't relaxed again in our DFT code, which would usually change the energies only slightly."}, "notes": ["Charges from +2 to 0 were calculated, in a supercell of 112 atoms whose images lie 9.2 Å apart. There, at one mean-value k-point, away from Γ, VASP relaxed eleven defect structures with PBEsol, and then, with r²SCAN, the best at each charge that the defect held. A relaxation stops, often at its first step in the second functional, once it is predicted to gain under 4 meV more in the first or 8 meV in the second, and that gain is counted. One that runs out of steps may have up to 50 meV left. The size correction (after Kumagai and Oba) uses a static permittivity of 16 to 43 by axis.", "Where Nb has a partly filled d or f shell, its levels are less sure, since r²SCAN misplaces such a shell.", "Each charge's spin was chosen at a k-point that splits degenerate levels, and in PBEsol unless another came close there, so a higher one may be the true one. Only the nearest neighbours are listed, so longer bonds may be left out. In such a compound of Nb, HSE06's gap may be too wide as well as too narrow, and the levels' depths err with it. The edges' error also passes into the formation energies of charged states, and of those with a shallow or localised carrier.", "The remaining notes are on the crystal's structure and ground state.", "In a wide-gap oxide of Ti, V, Nb, Ta, Mo or W, the gap in r²SCAN is typically 0 to 15% below the measured edge of absorption, by our tests."], "caution": "Some of these results are doubtful; see the notes after them.", "structure": {"cell": {"a": 7.175, "b": 5.821, "c": 19.715, "beta": 97.55}, "sites": [["Sr", "4e", 0.0019, 0.2499, 0.3651], ["Sr", "4e", 0.2115, 0.2205, 0.5463], ["Sr", "4e", 0.3611, 0.7162, 0.7906], ["Sr", "4e", 0.4738, 0.7516, 0.0966], ["Al", "4e", 0.2321, 0.7163, 0.4428], ["Nb", "4e", 0.1609, 0.2406, 0.7111], ["O", "4e", 0.0026, 0.5108, 0.7442], ["O", "4e", 0.049, 0.7099, 0.8747], ["O", "4e", 0.1604, 0.699, 0.0219], ["O", "4e", 0.2526, 0.0844, 0.9431], ["O", "4e", 0.2885, 0.0333, 0.1617], ["O", "4e", 0.2964, 0.5097, 0.1786], ["O", "4e", 0.3212, 0.2239, 0.2948], ["O", "4e", 0.439, 0.6589, 0.9216]], "relaxed_in": "r²SCAN", "starting_structure": "a calculated one from the Materials Project"}, "values": {"host_band_gap_eV": 4.61, "stable_charges": [2, 1], "further_charges_may_be_stable": true, "transition_levels": [{"charges": "+2/+1", "above_valence_band_eV": null, "below_conduction_band_eV": null}], "formation_energy_with_fermi_level_at_valence_band_top_eV": {"+2": -6.67, "+1": null}, "formation_energy_with_fermi_level_in_mid_gap_eV": -2.06, "growth_for_these_energies": {"favours_the_defect": "most", "chemical_potentials_from_elements_at_0_K_eV": {"Nb": 0.0, "Al": -1.81}, "in_equilibrium_with": ["elemental Nb", "solid SrO from the Materials Project", "solid Sr₂AlNbO₆ from the Materials Project", "solid Sr₆Nb₂O₁₁ from Alexandria"]}, "opposite_growth": {"chemical_potentials_from_elements_at_0_K_eV": {"Nb": -9.56, "Al": -7.09}, "in_equilibrium_with": ["O₂ gas at 1000 K and 1 bar", "solid SrO from the Materials Project", "solid Sr₂AlNbO₆ from the Materials Project", "solid Sr₁₀Al₆O₁₉ from the Materials Project"], "adds_to_formation_energy_eV": 4.27}, "unpaired_electrons": {"+2": 0, "+1": 1}}, "ground_state": {"method": "r²SCAN", "program": "our DFT code", "energy_above_hull_meV_per_atom": 5, "magnetic_order": "none"}, "notes_on_the_results": {"notes": ["Aligned by the mean electrostatic potential, HSE06's valence-band top lies 0.76 eV below r²SCAN's, and its conduction-band bottom 0.30 eV above r²SCAN's, whose gap is 3.54 eV with the supercell's settings. Unless it is said below, a deep level stays put while those edges move, so its depth changes by that edge's shift.", "The formation energies and levels are from single points in our DFT code with r²SCAN, at the same k-point, on the structures that VASP relaxed: the perfect cell's and the defect's at charges of +2 and 0, and also as the trapped electron distorts it. The elements' energies are our DFT code's too, as the chemical potentials are. The structures, the spins, the orbitals that decide which states count, the band masses and the relaxation that follows a capture are VASP's. So are r²SCAN's own gap and band edges above.", "It isn't known whether the defect can turn negative.", "At a charge of +2, it has 4 O at 1.87 Å, where Al had 4 O at 1.75 to 1.80 Å. At a charge of +1 the defect has the localised electron. 72% of its orbital is on one Nb, with 6% on one O nearby. The Nb's 4 bonds to O, of 1.87 Å, lengthen by 0.05 Å.", "These energies put the crystal 5 meV per atom above its competing phases of other formulas, which is within the functional's error, so it is taken as level with them, which narrows the chemical potentials' range or fixes them.", "The following capture's numbers are only for information, and aren't settled, since the energy of one of its two charges isn't. At a charge of +1 the defect can capture a hole from the valence-band top, which frees 3.63 eV. The atoms then move, by 3.6 amu^½ Å in mass-weighted distance, and give 1.24 eV to phonons, so the emission peaks at 2.40 eV. Of that relaxation, 0.27 eV is the correction for the cell's size, mostly for the ions' polarisation beyond it. The motion and its forces are only those within the cell. By the forces that set off that motion, the phonons' mean energy is 66 meV, and so the Huang–Rhys factor is 19. That makes the band 0.67 eV wide at half its height in the cold, and 0.73 eV at 300 K. The two states' parabolas cross 1.2 eV up, which is the classical barrier to capture without light. Any error in HSE06's gap passes into these energies.", "These further numbers aren't settled. By r²SCAN's own states, at +2 and 0, without the trapped one, (+2/0) lies 0.27 eV below the conduction-band bottom.", "At a charge of +1 the electron settles deeply on Nb, whose empty d levels r²SCAN may put far too low, so that charge's energy and levels aren't settled. Whether a charge more negative than +1 is stable isn't known, since that turns on an energy that this method can't give.", "These numbers aren't settled, and are only for information. With the Fermi level at the valence-band top, the formation energy came out at −3.03 eV at a charge of +1 and 1.54 eV or less at 0. A bound isn't a run's energy, but that of the next charge with a weakly bound carrier added. A localised carrier's energy is from an orbital of the distorted cell without it, and moves with its band edge from r²SCAN to HSE06. Counted from the valence-band top, the runs put the level (+2/+1) at 3.63 eV.", "O₂ is taken as no richer than at 1000 K and 1 bar, and all else is at 0 K. With the Fermi level less than 3.33 eV above the valence-band top its energy is below zero, so it would form until it had pushed the Fermi level back."]}, "run_times": {"this_property": ["Our DFT code, r²SCAN single point (56 atoms, 12 k-points): 9 s on 16 vCPUs (AMD EPYC).", "Our DFT code, HSE06 single point with band energies (56 atoms, 8 k-points, bands at 1 k-point): 3.5 min on 32 vCPUs (Intel Xeon).", "Our DFT code, r²SCAN single point with band energies (56 atoms, 24 k-points, bands at 4 k-points): 17 s on 16 vCPUs (AMD EPYC).", "Our DFT code, r²SCAN DFPT Γ-point phonons, permittivity and Born charges with their ground state (56 atoms, 12 k-points, further k-points of its own for the field's response): 4.1 min on 16 vCPUs (AMD EPYC).", "pydefect, finite-size charge corrections, 12 runs: 2 to 6 s each on 4 vCPUs, summing to 40 s.", "Our DFT code, r²SCAN single point, 4 runs (112 atoms, 1 k-point): from 19 s to 2.7 min on 4 vCPUs (Intel Xeon), summing to 7.8 min.", "Our DFT code, r²SCAN single point with band energies (56 atoms, 24 k-points, bands at 12 k-points): 3.4 min on 4 vCPUs (Intel Xeon).", "Its runs, timed or not, include those on the perfect crystal, and any on an element, but not those behind its hull of competing phases."]}}